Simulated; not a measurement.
{"material": "amorphous SiO₂/largely crystalline HfO₂ with an oxide layer of 75% Al and 25% B", "family": "dipole layers between amorphous silica and largely crystalline hafnia", "design": {"dopant": "Al", "codopant": "B", "share": 25}, "added_cations_1e14_per_cm2": {"Al": 5.44, "B": 1.81}, "method": "Learned potentials made this structure. NEP89 quenched the two films, and PET-MAD relaxed them, and then, with every mass set to 25 u, melted the middle of the stack at 5000 K, held it at 3200 K for 4.5 ps, cooled it to 1400 K in 9 ps and then to 100 K, and relaxed it. r²SCAN at 500 eV (PAW, Γ point, dipole correction) then relaxed it for up to 12 steps, towards 0.12 eV/Å. Atoms tagged 0 stayed where the potentials put them, and those tagged 2 moved as one body. The undoped stacks' and crystalline oxides' values were calculated beforehand in the DFT code, with the same PAW files. A threshold shift is the vacuum step of a blank, which is the same stack with a layer of HfO₂, less this stack's.", "check_against_measurements": "This method missed its check: for six elements, differences between mean shifts were 0.32 V off, where 0.25 was allowed and predicting no change gives 0.44. That supports a large change's direction, and not its size. The other quantities are unchecked. Measured with Al alone, in other stacks: +40 mV for each 10¹⁴/cm² (Suarez-Segovia et al., IEEE Electron Device Letters), and +0.12 V for 0.56 nm of its oxide (Zheng et al., IEEE Transactions on Electron Devices, 2022). No measured shift was compared for B.", "limits": "There is no silicon channel, gate metal or fixed charge, and the layer was put at the interface by hand. The potentials have no explicit long-range electrostatics. PET-MAD's energies favour large dipoles more than r²SCAN's do, so it probably exaggerates differences between layers. The slab's free faces can set its gap. The melt's height is fixed by an assumed volume for each oxide, which the added thickness mostly repeats.", "note": "This is one small glass. Its step scatters from glass to glass by 0.6 to 1.2 V, depending on the layer, so only the mean of many is a prediction. A state's shares are as the DFT code divides it among the atoms, and another division would give other shares.", "zero_of_the_shifts": "The blank only adds HfO₂ to HfO₂, which should shift nothing, yet its vacuum step lies 0.26 ± 0.05 V from that of the stack with no layer, for an unknown cause. So the zero of these shifts is unsure by about that much, and those from the blank were mostly more negative than the measured ones.", "threshold_shift_of_all_cells_V": {"mean": 0.13, "standard_error": 0.077, "cells": 128, "mean_from_the_stack_with_no_layer": 0.394}, "r2SCAN": {"vacuum_step_hafnia_less_silica_eV": -2.784, "slab_gap_eV": 3.621, "highest_filled_state_shares": {"Si": 0.03, "O": 0.96, "Hf": 0.0, "Al": 0.01, "B": 0.0}, "lowest_empty_state_shares": {"Si": 0.0, "O": 0.41, "Hf": 0.59, "Al": 0.0, "B": 0.0}, "threshold_shift_V": 1.311, "largest_force_left_eV_per_angstrom": 0.115, "dopants": {"Al": {"effective_coordination_number": 4.18, "oxygen_bond_angstrom": 1.791, "share_of_its_oxygens_on_Si": 0.52, "share_of_its_oxygens_on_Hf": 0.65}, "B": {"effective_coordination_number": 2.94, "oxygen_bond_angstrom": 1.379, "share_of_its_oxygens_on_Si": 0.0, "share_of_its_oxygens_on_Hf": 1.0}}, "Si_O_Si_bridges": 40, "oxygens_on_one_Si": 16, "O_O_bonds": 0}, "structure_from_the_learned_potentials": {"cell_angstrom": [10.5, 10.5, 28.0], "elements": "Si Si O O O O O Si O O Si O O O Si O O O Si O O Si Si O O O O Si O O O O Si O Si O Si O Si O O O O O Si O Si Si Si O O Si Si O O O O O O Si O O O O O Si O Si Si O Si O O O O Hf O Hf Hf Hf O O O O O O Hf Hf Hf O O O Hf Hf Hf O O O O O Hf O O O O Hf Hf O O Hf O Hf O O O Hf Hf O O O Hf Hf O O Hf O Hf Hf O Hf O Hf O O O O O O O O O O O O Al Al O O Al O O O Al O O Al O B O B O O O Al", "tags": "00011101010000001100100100011011000111101101111110000000010110110001011022212212211211211212211211212222111122221212121212111122212211111111222211111111111111111111", "positions_angstrom": [[7.484, 8.54, 6.011], [7.099, 0.85, 6.0], [1.597, 6.34, 5.669], [5.729, 0.4, 11.684], [8.158, 3.048, 16.326], [8.193, 8.54, 10.623], [4.735, 9.194, 8.678], [1.803, 7.735, 11.088], [6.748, 2.186, 5.133], [10.287, 2.336, 11.52], [2.865, 2.581, 6.136], [6.34, 3.605, 7.244], [8.898, 7.745, 6.058], [1.711, 3.65, 5.699], [1.023, 4.974, 6.31], [5.766, 0.5, 6.899], [5.317, 8.203, 13.417], [1.902, 5.088, 15.327], [5.43, 6.338, 5.774], [4.28, 2.982, 5.496], [6.618, 2.634, 10.598], [6.027, 9.98, 8.15], [9.657, 0.68, 7.83], [2.868, 7.584, 12.331], [5.428, 6.012, 7.39], [2.886, 7.628, 7.626], [1.308, 4.886, 7.912], [5.887, 5.041, 15.735], [1.429, 6.379, 10.229], [9.919, 5.189, 6.118], [6.854, 0.106, 9.359], [0.437, 3.232, 14.18], [6.574, 5.019, 8.026], [10.076, 2.051, 8.624], [5.82, 3.424, 5.703], [1.725, 2.928, 9.932], [6.946, 1.446, 11.643], [5.446, 4.484, 12.053], [3.787, 8.7, 13.146], [6.456, 7.503, 5.345], [3.673, 1.246, 10.183], [10.144, 4.502, 9.781], [7.07, 8.876, 7.559], [3.456, 10.032, 12.234], [5.671, 3.975, 10.552], [6.502, 4.998, 9.62], [1.37, 3.581, 15.409], [4.171, 0.859, 11.702], [8.2, 10.025, 10.06], [3.097, 2.569, 7.735], [2.08, 8.963, 5.54], [1.762, 10.338, 6.37], [2.645, 7.499, 6.021], [8.332, 1.097, 7.02], [2.472, 10.2, 7.814], [7.482, 9.965, 5.199], [10.321, 6.966, 8.069], [2.463, 8.727, 9.983], [4.007, 6.961, 5.332], [0.524, 5.722, 9.057], [4.411, 0.152, 16.659], [2.395, 1.121, 5.615], [9.417, 10.097, 8.997], [4.278, 3.714, 9.763], [0.201, 0.15, 6.699], [9.241, 6.435, 6.948], [7.943, 5.784, 7.639], [0.108, 2.899, 10.004], [3.154, 8.936, 8.547], [0.388, 8.219, 11.706], [3.181, 2.591, 9.366], [5.884, 4.93, 5.047], [5.475, 4.225, 20.937], [5.477, 7.726, 20.93], [8.003, 0.732, 21.131], [9.721, 7.367, 18.951], [8.0, 7.73, 21.128], [4.219, 0.726, 22.514], [8.1, 9.691, 17.508], [9.468, 4.228, 22.526], [2.749, 7.722, 21.121], [6.114, 0.007, 14.955], [6.622, 2.725, 19.288], [0.228, 0.738, 20.933], [1.336, 6.166, 19.302], [9.315, 5.257, 18.637], [4.22, 4.224, 22.52], [7.306, 1.746, 15.142], [5.312, 0.613, 18.617], [5.508, 2.478, 22.894], [6.169, 4.477, 17.278], [0.224, 4.226, 20.943], [9.469, 7.729, 22.515], [8.062, 3.622, 18.172], [2.796, 7.888, 18.872], [3.069, 2.472, 22.949], [8.98, 1.111, 14.255], [1.882, 0.804, 17.443], [0.26, 9.48, 22.877], [9.665, 0.491, 16.962], [1.637, 9.476, 21.41], [0.226, 7.724, 20.932], [2.753, 0.729, 21.124], [3.07, 9.474, 22.935], [0.713, 3.466, 16.937], [0.254, 0.71, 18.693], [0.58, 4.227, 18.778], [1.558, 9.386, 19.321], [8.319, 5.984, 22.948], [9.472, 0.73, 22.517], [5.479, 0.736, 20.935], [1.633, 2.476, 21.423], [4.321, 9.143, 18.841], [5.508, 9.477, 22.881], [2.989, 4.384, 17.842], [6.885, 5.978, 21.419], [4.95, 4.356, 18.867], [8.0, 4.229, 21.14], [0.014, 7.462, 17.186], [3.07, 5.979, 22.945], [5.95, 7.687, 18.723], [6.887, 9.48, 21.418], [4.222, 2.32, 18.481], [8.386, 7.732, 13.304], [6.958, 8.028, 14.566], [9.518, 9.473, 18.98], [4.217, 7.723, 22.509], [1.632, 5.973, 21.422], [8.321, 9.479, 22.946], [2.433, 0.252, 15.512], [0.259, 5.98, 22.893], [6.884, 2.48, 21.425], [1.605, 2.49, 19.29], [6.027, 8.801, 16.611], [6.737, 9.587, 19.28], [5.797, 3.61, 14.884], [6.571, 5.835, 19.395], [4.252, 6.434, 18.646], [7.916, 7.655, 18.076], [8.522, 9.212, 15.556], [8.321, 2.478, 22.953], [5.508, 5.977, 22.886], [0.26, 2.476, 22.896], [2.749, 4.225, 21.137], [2.96, 5.701, 16.527], [10.394, 1.874, 13.27], [8.287, 0.589, 11.327], [2.337, 7.46, 16.889], [9.214, 8.05, 11.888], [4.066, 2.101, 12.752], [3.274, 9.219, 14.604], [4.503, 5.82, 15.822], [5.316, 3.229, 13.223], [6.874, 2.211, 13.119], [2.609, 2.446, 15.698], [2.613, 2.509, 17.636], [0.938, 9.221, 15.919], [1.064, 8.049, 16.585], [0.838, 0.565, 14.259], [5.475, 10.0, 16.054], [6.951, 6.149, 15.244], [6.863, 0.839, 17.314], [9.595, 2.537, 18.879], [9.942, 10.338, 15.281]]}, "structure_after_r2SCAN": {"cell_angstrom": [10.5, 10.5, 28.0], "elements": "Si Si O O O O O Si O O Si O O O Si O O O Si O O Si Si O O O O Si O O O O Si O Si O Si O Si O O O O O Si O Si Si Si O O Si Si O O O O O O Si O O O O O Si O Si Si O Si O O O O Hf O Hf Hf Hf O O O O O O Hf Hf Hf O O O Hf Hf Hf O O O O O Hf O O O O Hf Hf O O Hf O Hf O O O Hf Hf O O O Hf Hf O O Hf O Hf Hf O Hf O Hf O O O O O O O O O O O O Al Al O O Al O O O Al O O Al O B O B O O O Al", "tags": "00011101010000001100100100011011000111101101111110000000010110110001011022212212211211211212211211212222111122221212121212111122212211111111222211111111111111111111", "positions_angstrom": [[7.484, 8.54, 6.011], [7.099, 0.85, 6.0], [1.597, 6.34, 5.669], [5.551, 0.392, 11.608], [7.832, 3.277, 16.095], [8.078, 8.557, 10.555], [4.735, 9.194, 8.678], [1.697, 7.72, 11.027], [6.748, 2.186, 5.133], [10.091, 2.371, 11.372], [2.865, 2.581, 6.136], [6.34, 3.605, 7.244], [8.898, 7.745, 6.058], [1.711, 3.65, 5.699], [1.023, 4.974, 6.31], [5.766, 0.5, 6.899], [5.117, 8.277, 13.27], [1.473, 5.25, 15.084], [5.43, 6.338, 5.774], [4.28, 2.982, 5.496], [6.452, 2.625, 10.484], [6.027, 9.98, 8.15], [9.657, 0.68, 7.83], [2.697, 7.586, 12.315], [5.428, 6.012, 7.39], [2.886, 7.628, 7.626], [1.308, 4.886, 7.912], [5.506, 5.126, 15.478], [1.404, 6.338, 10.212], [9.919, 5.189, 6.118], [6.833, 0.159, 9.339], [0.061, 3.366, 13.928], [6.574, 5.019, 8.026], [10.076, 2.051, 8.624], [5.82, 3.424, 5.703], [1.659, 3.0, 9.942], [6.764, 1.443, 11.535], [5.304, 4.535, 11.96], [3.578, 8.75, 13.061], [6.456, 7.503, 5.345], [3.564, 1.266, 10.094], [10.059, 4.54, 9.704], [7.07, 8.876, 7.559], [3.233, 10.069, 12.149], [5.575, 4.013, 10.475], [6.481, 5.02, 9.615], [1.016, 3.722, 15.122], [3.998, 0.862, 11.607], [8.159, 10.059, 10.051], [3.097, 2.569, 7.735], [2.08, 8.963, 5.54], [1.762, 10.338, 6.37], [2.645, 7.499, 6.021], [8.332, 1.097, 7.02], [2.472, 10.2, 7.814], [7.482, 9.965, 5.199], [10.321, 6.966, 8.069], [2.418, 8.707, 9.96], [4.007, 6.961, 5.332], [0.498, 5.724, 9.027], [4.101, 0.354, 16.371], [2.395, 1.121, 5.615], [9.405, 10.128, 9.028], [4.177, 3.788, 9.708], [0.201, 0.15, 6.699], [9.241, 6.435, 6.948], [7.943, 5.784, 7.639], [0.04, 2.954, 9.93], [3.154, 8.936, 8.547], [0.25, 8.19, 11.588], [3.096, 2.645, 9.34], [5.884, 4.93, 5.047], [4.984, 4.383, 20.614], [4.986, 7.884, 20.607], [7.511, 0.89, 20.808], [9.32, 7.524, 18.62], [7.508, 7.888, 20.805], [3.727, 0.883, 22.191], [7.708, 9.84, 17.22], [8.977, 4.386, 22.203], [2.257, 7.88, 20.798], [5.822, 0.169, 14.71], [6.15, 2.834, 18.995], [-0.264, 0.896, 20.61], [0.882, 6.321, 18.989], [8.895, 5.424, 18.298], [3.728, 4.381, 22.197], [7.04, 1.882, 14.963], [4.933, 0.826, 18.303], [5.017, 2.635, 22.571], [5.723, 4.585, 17.029], [-0.267, 4.383, 20.62], [8.977, 7.886, 22.192], [7.615, 3.812, 17.923], [2.383, 8.056, 18.558], [2.578, 2.629, 22.626], [8.704, 1.23, 14.066], [1.503, 0.943, 17.131], [-0.231, 9.638, 22.554], [9.287, 0.642, 16.665], [1.145, 9.634, 21.087], [-0.265, 7.882, 20.609], [2.261, 0.886, 20.801], [2.578, 9.631, 22.612], [0.385, 3.521, 16.66], [-0.151, 0.871, 18.369], [0.137, 4.375, 18.455], [1.109, 9.532, 18.993], [7.827, 6.141, 22.625], [8.98, 0.887, 22.194], [4.988, 0.893, 20.612], [1.141, 2.633, 21.1], [3.892, 9.308, 18.501], [5.016, 9.634, 22.559], [2.569, 4.551, 17.553], [6.393, 6.136, 21.096], [4.47, 4.502, 18.563], [7.508, 4.387, 20.817], [-0.388, 7.63, 16.858], [2.578, 6.136, 22.622], [5.526, 7.855, 18.366], [6.396, 9.638, 21.095], [3.768, 2.479, 18.176], [8.205, 7.648, 13.158], [6.759, 8.052, 14.356], [9.095, 9.635, 18.689], [3.726, 7.881, 22.186], [1.141, 6.131, 21.099], [7.83, 9.637, 22.623], [2.144, 0.393, 15.235], [-0.233, 6.138, 22.571], [6.393, 2.637, 21.102], [1.165, 2.635, 18.985], [5.66, 8.945, 16.334], [6.302, 9.736, 18.966], [5.477, 3.664, 14.708], [6.126, 5.992, 19.075], [3.818, 6.597, 18.288], [7.51, 7.805, 17.772], [8.213, 9.321, 15.296], [7.829, 2.636, 22.63], [5.017, 6.135, 22.563], [-0.231, 2.633, 22.574], [2.257, 4.382, 20.814], [2.587, 5.866, 16.23], [10.094, 1.956, 13.066], [8.142, 0.594, 11.35], [1.938, 7.588, 16.582], [9.089, 7.966, 11.771], [3.835, 2.106, 12.646], [3.058, 9.285, 14.512], [4.116, 5.897, 15.477], [5.067, 3.254, 13.058], [6.634, 2.279, 12.968], [2.279, 2.61, 15.395], [2.17, 2.673, 17.317], [0.602, 9.362, 15.61], [0.685, 8.181, 16.264], [0.557, 0.674, 13.985], [5.128, 10.143, 15.747], [6.63, 6.207, 15.084], [6.538, 1.028, 17.057], [9.165, 2.718, 18.582], [9.64, 10.45, 15.018]]}, "run_times": ["melt and quench of 2 cells with the learned potential PET-MAD, 64 runs (164 atoms): 2,180 to 7,327 s each on 4 vCPUs (AMD EPYC, Intel Xeon).", "r²SCAN relaxation, 128 runs (164 atoms): 112 to 1,046 s each on 16 vCPUs (AMD EPYC, Intel Xeon).", "HSE06 single point, 4 runs (164 atoms): 366 to 703 s each on 16 vCPUs (AMD EPYC)."]}